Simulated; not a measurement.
{"formula": "AgIn3As2S2", "space_group": "P-4m2", "property": "quasiparticle band gap", "method": {"name": "G₀W₀ from HSE06 with the DFT code's correction for the incomplete basis, without phonons or spin–orbit coupling, but for the values that name the coupling", "program": "The DFT code, with the basis correction from", "known_error": "In our tests on 27 compounds of Ag, G₀W₀ from HSE06 with the basis correction and the self-energy's diagonal alone missed 14 measured band gaps by 0.3 eV on average (by 11% in the median) and by 0.8 at worst, and was too wide in 13 and too narrow in 1. It lay from 0.01 eV above to 1.25 eV above the 13 measured optical gaps, which excitons can lower, and differed from them by 20% in the median. Spin–orbit coupling was included in 1 of those tests."}, "notes": ["For the gap with spin–orbit coupling, each band edge is moved as the coupling moves it in r²SCAN."], "structure": {"cell": {"a": 4.205, "c": 11.831}, "sites": [["Ag", "1a", 0, 0, 0], ["In", "1d", 0, 0, 0.5], ["In", "2f", 0.5, 0.5, 0.2386], ["As", "2g", 0, 0.5, 0.3689], ["S", "2g", 0, 0.5, 0.8788]], "relaxed_in": "r²SCAN+rVV10", "starting_structure": "a calculated one, made by putting other elements into a structure from the Materials Project or the Crystallography Open Database and relaxing it with the learned potential PET-OMat"}, "values": {"band_gap_eV": 0.97, "gap_type": "direct", "valence_top_at": "Γ", "conduction_bottom_at": "Γ", "least_direct_gap_eV": 0.97, "numerical_error_eV": 0.26, "quasiparticle_weight_at_valence_top": 0.75, "quasiparticle_weight_at_conduction_bottom": 0.78, "gap_between_the_same_states_in_HSE06_eV": 0.68, "gap_between_the_same_states_with_bare_exchange_eV": 5.7, "band_gap_with_spin_orbit_eV": 0.94, "least_direct_gap_with_spin_orbit_eV": 0.94}, "ground_state": {"method": "r²SCAN+rVV10", "program": "dft", "energy_above_hull_meV_per_atom": 42, "band_gap_eV": 0.18, "magnetic_order": "none"}, "notes_on_the_results": {"notes": ["On 72 k-points, with the screening and the empty bands cut off at 100 eV, G₀W₀'s gap is an unconverged 0.76 eV between the final edge states. Extrapolating the mesh, from 36 and 72 points, changes that by +0.07 eV. The DFT code's own correction for the incomplete basis, taken from two further runs on that finer mesh, one without it and one with it and with the program's own choice of bands and screening cutoff, changes it by +0.14 eV. The numerical error is about ±0.26 eV, mostly from the basis. The basis's share of that error isn't measured for this crystal, but is taken as 40% of the correction, and at least 0.25 eV.", "The compact d levels of Ag converge very slowly with the basis in GW, so where they form a band edge, the gap rests on the DFT code's correction for that basis, and may be off by a few tenths of an eV.", "With the coupling, r²SCAN's least direct gap is 0.19 eV. Its bands are taken not to be inverted, since the states on the gap's two sides don't exchange their weights on the elements.", "As is usual, this G₀W₀ takes only the self-energy's diagonal, and linearises the quasiparticle equation. The weights Z are from the runs without the basis correction.", "The DFT code gives the quasiparticle levels and their correction for the basis, and our own scripts extrapolate them in k-points and interpolate them onto a denser mesh of k-points."]}, "run_times": {"this_property": ["G₀W₀@HSE06 quasiparticle energies with their ground state, 2 runs (8 atoms, 525 bands, 100 eV screening cutoff): 52 s (72 k-points) and 58 s (36 k-points) on 16 vCPUs (AMD EPYC).", "r²SCAN+rVV10 single point with band energies (8 atoms, 128 k-points, bands at 15 k-points): 9 s on 4 vCPUs (AMD EPYC 9R45).", "G₀W₀@HSE06 quasiparticle energies without the basis correction, with their ground state (8 atoms, 72 k-points, 525 bands, 100 eV screening cutoff): 5.1 min on 4 vCPUs (Intel Xeon).", "G₀W₀@HSE06 quasiparticle energies with the basis correction, with their ground state (8 atoms, 72 k-points, 317 bands, 100 eV screening cutoff): 4.9 min on 4 vCPUs (Intel Xeon).", "r²SCAN single point, 2 runs (8 atoms): 10 s (50 k-points) and 14 s (196 k-points) on 4 vCPUs (Intel Xeon 6975P-C).", "r²SCAN single point with band energies, 4 runs (8 atoms): from 9 s (100 k-points, bands at 9 k-points) to 13 s (128 k-points, bands at 85 k-points) on 4 vCPUs, summing to 42 s.", "r²SCAN+SOC single point with band energies (8 atoms, 100 k-points, with a search for the band edges over many further k-points): 3 s on one H100 GPU.", "r²SCAN+SOC single point with band energies (8 atoms, 100 k-points, bands at 9 k-points): 8 s on 16 vCPUs (AMD EPYC).", "Together these used 76 vCPU-minutes and 3 s of an H100."]}}